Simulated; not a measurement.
{"formula": "Ca2MgSe3", "space_group": "Immm", "property": "lattice thermal conductivity", "of": {"temperature_K": 600}, "method": {"name": "the phonons' Boltzmann equation with three-phonon, four-phonon and isotope scattering, and wave-like tunnelling between branches, on forces from r²SCAN", "program": "The DFT code, phono3py 4.13 and FourPhonon 1.3, with our own scripts for the force constants", "known_error": "In our tests near 300 K, some in PBEsol, crystals that were too anharmonic for this method or had imaginary modes came out at 0.3 to 4 times the measured value."}, "notes": ["Ca and Mg are ordered here on sites with like surroundings, over which a real sample may mix them at random. The conductivity is the ordered model's. Scattering by disorder is left out, so the disordered alloy's may be several times lower, above all where it mixes unlike masses.", "An element's sites are numbered in the order in which the structure lists them.", "Wavevectors q are in the reciprocal axes of the conventional cell.", "The remaining notes are on the crystal's structure and ground state.", "The gap in r²SCAN is typically 20 to 30% too narrow, by our tests."], "caution": "Some of these results are doubtful; see the notes after them.", "values": {"conductivity_W_per_m_K": null}, "structure": {"cell": {"a": 4.074, "b": 5.842, "c": 12.25}, "sites": [["Ca", "4i", 0, 0, 0.3323], ["Mg", "2a", 0, 0, 0], ["Se", "2d", 0.5, 0, 0.5], ["Se", "4j", 0.5, 0, 0.1553]], "relaxed_in": "r²SCAN", "starting_structure": "a calculated one from the Alexandria database"}, "ground_state": {"method": "r²SCAN", "program": "dft", "energy_above_hull_meV_per_atom": 35, "magnetic_order": "none"}, "notes_on_the_results": {"notes": ["The conductivity isn't settled, since at 600 K the calculated widths of its phonons are on average 21.9% of their frequencies, counting none as over 100%, and we trust this perturbation theory only up to 8%. Without four-phonon scattering, whose calculated rates are unsure once they are so high, the mean width would be 9.7%. The fitted force constants give no imaginary phonon.", "The solution itself came to 1.40 W/(m K), as a mean over directions. That and the figures below may be far off, and count as no values. In our tests, crystals that were too anharmonic mostly came out at 0.4 to 0.9 times their measured conductivities, but CuI at 4 times. The force constants were fitted to the forces in 156 randomly displaced supercells, with Born charges found by perturbation theory with r²SCAN.", "By direction, the solution came to 1.38 W/(m K) along a, 1.41 along b and 1.40 along c.", "The heat capacity is 1.68 MJ/(m³ K). In displacements as large as classical thermal motion's, the cubic forces are 26% of the harmonic ones. The strongest bonds set that figure, which says little of a loosely held atom. Over all the modes, most of which carry little heat, the phonons' widths are on average 21.9% of their frequencies, and would be 9.7% without four-phonon scattering. Four-phonon collisions make 34% of the scattering of those that carry the heat.", "Half of the heat is carried by phonons below 49 cm⁻¹, and nine tenths below 172, in a spectrum that reaches 286. Half is carried by free paths of over 8.7 nm, in modes that hold 0.68% of the heat capacity. Half is carried by phonons that are faster than 2.8 km/s, and half by those that live longer than 3.0 ps. These medians follow whichever modes still carry the heat, so more scattering can raise them.", "By frequency, in steps of 25 cm⁻¹ from zero, the shares of the heat are 29, 21, 6, 10, 14, 8, 2, 2, 3 and 3%, with 2% above 250. By branch, counted from the lowest at each wavevector, the first 6 carry 33, 16, 12, 5, 4 and 5%, and the other 12 together 26%.", "These are the 8 modes with the largest shares of the heat on this mesh of 2,210 wavevectors, each with its number of equivalent wavevectors, its frequency, speed and lifetime, and their joint share: branch 1 at q = (0, 1/13, 0), ×2, 12 cm⁻¹, 2.8 km/s, 170 ps, 5.0%; branch 1 at q = (1/17, 1/13, 1/5), ×8, 25 cm⁻¹, 2.8 km/s, 44 ps, 4.7%; branch 1 at q = (1/17, 0, 0), ×2, 14 cm⁻¹, 2.9 km/s, 120 ps, 4.2%; branch 2 at q = (1/17, 0, 1/5), ×4, 21 cm⁻¹, 2.8 km/s, 64 ps, 4.0%; branch 1 at q = (0, 0, 1/5), ×2, 15 cm⁻¹, 2.8 km/s, 86 ps, 3.4%; branch 2 at q = (0, 1/13, 0), ×2, 12 cm⁻¹, 2.8 km/s, 110 ps, 3.1%; branch 3 at q = (0, 0, 1/5), ×2, 28 cm⁻¹, 5.1 km/s, 14 ps, 1.9%; branch 1 at q = (1/17, 2/13, 1/5), ×8, 33 cm⁻¹, 2.8 km/s, 22 ps, 1.9%. The modes nearest Γ also stand for the longer waves that the mesh misses, so their shares, and those of the lowest frequencies, depend on the mesh. The four-phonon rates are sampled at random, so the lifetime and share of a mode that is scattered mostly that way can be far off.", "It would be 83% higher without four-phonon scattering, 1% higher with one isotope of each element, and the same by relaxation times, which treat every collision as resisting the flow. The rise without four-phonon scattering is more than those collisions' share suggests, partly since it rests on modes with little other scattering, which are sampled coarsely. Tunnelling between modes gives 22% of it, or 0.30 W/(m K), which is left out of the shares of the heat above. Our own correction for the longest sound waves, which phono3py's mesh samples poorly, gives 10% of the conductivity. In grains of 100 nm, whose walls scatter every phonon, it is 1.10 W/(m K), or 79% as much. That includes 0.30 W/(m K) of tunnelling, which was calculated again with the walls' scattering added to the modes' widths. Of the heat in those grains, tunnelling aside, half is carried below 94 cm⁻¹ and nine tenths below 202, and the lowest three branches carry 47%. With tunnelling, the conductivity within such a grain is 1.11 W/(m K) along a, 1.08 along b and 1.11 along c. Tunnelling isn't calculated again for the mean values without four-phonon scattering and with one isotope of each element, but is held at 0.30 W/(m K).", "By the fitted force constants, the lowest optical mode at Γ is 61 cm⁻¹, moving the atoms mostly along b, with 75% of its kinetic energy on Mg and 25% on Se (25% on Se1); and the lowest mode of the waves that double the cell, at q = (1/2, 0, 1/2), is 58 cm⁻¹, moving the atoms mostly along b, with 74% of its kinetic energy on Mg and 26% on Se (25% on Se1). A mode can be low because its atoms are heavy, so these shares needn't show which atom is held most loosely.", "At 600 K its phonons are strongly damped. Heat then also shifts their frequencies, which is left out, and can change the value by a third or more.", "A separate calculation of its harmonic spectrum, by frozen waves, found no imaginary mode at its own wavevectors."]}, "run_times": {"this_property": ["Drawing of randomly displaced supercells: 1 s on 4 vCPUs (AMD EPYC).", "r²SCAN single point, 156 runs: from 8 s (18 atoms, 12 k-points) to 34 s (30 atoms, 12 k-points) on 4 vCPUs (AMD EPYC), summing to 53 min.", "r²SCAN single point, 4 runs: from 11 s (18 atoms, 48 k-points) to 26 s (30 atoms, 32 k-points) on 16 vCPUs (AMD EPYC), summing to 72 s.", "r²SCAN DFPT permittivity and Born charges with their ground state (6 atoms, 64 k-points, further k-points of its own for the field's response): 23 s on 4 vCPUs (AMD EPYC).", "phono3py and FourPhonon, phonon Boltzmann transport with three-phonon scattering and randomly sampled four-phonon processes, after a fit of force constants to given forces (6 atoms, 2,210 three-phonon q-points): 5.4 min on 16 vCPUs (AMD EPYC).", "Together these used 5.3 vCPU-hours."]}}